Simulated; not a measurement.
{"formula": "Ca2Co2B2P4O16(OH)2·4H2O", "space_group": "P-1", "property": "band gap", "method": {"name": "HSE06, without phonons or spin–orbit coupling", "program": "dft", "known_error": "In our tests on 44 magnetic insulators of 3d metals, HSE06 missed the measured gap, mostly an edge of absorption, by 0.7 eV on average, and was usually too wide."}, "notes": ["Excitations within a partly filled d shell can absorb light far below this gap.", "Coordinates of k are in the reciprocal axes of the conventional cell.", "The remaining notes are on the crystal's structure and ground state.", "r²SCAN+U can choose the wrong magnetic order, or give one to a crystal that really has none."], "caution": "The crystal's structure or ground state is in some doubt; see the notes after the results.", "structure": {"cell": {"a": 6.571, "b": 7.849, "c": 8.831, "alpha": 69.39, "beta": 83.89, "gamma": 74.23}, "sites": [["Ca", "2i", 0.0821, 0.0514, 0.1582], ["Co", "2i", 0.3244, 0.1759, 0.4036], ["H", "2i", 0.0781, 0.2752, 0.62], ["H", "2i", 0.0881, 0.5707, 0.1196], ["H", "2i", 0.161, 0.3647, 0.8876], ["H", "2i", 0.2677, 0.5541, 0.3207], ["H", "2i", 0.2744, 0.36, 0.6187], ["B", "2i", 0.461, 0.5184, 0.7909], ["P", "2i", 0.2055, 0.7638, 0.5484], ["P", "2i", 0.4388, 0.7885, 0.9349], ["O", "2i", 0.0026, 0.1852, 0.3626], ["O", "2i", 0.032, 0.3272, 0.9299], ["O", "2i", 0.1665, 0.76, 0.382], ["O", "2i", 0.2415, 0.9329, 0.9533], ["O", "2i", 0.2297, 0.2624, 0.5965], ["O", "2i", 0.327, 0.463, 0.2646], ["O", "2i", 0.327, 0.5564, 0.6517], ["O", "2i", 0.3517, 0.8908, 0.5383], ["O", "2i", 0.3635, 0.6496, 0.877], ["O", "2i", 0.3928, 0.1336, 0.1795], ["O", "2i", 0.4573, 0.3259, 0.895]], "relaxed_in": "r²SCAN+U (U = 2.3 eV on Co)", "starting_structure": "a calculated one from the Materials Project"}, "values": {"band_gap_eV": 5.02, "gap_type": "direct", "valence_top_at": "zone-boundary point k = (0.5, 0, 0)", "conduction_bottom_at": "zone-boundary point k = (0.5, 0, 0)", "least_direct_gap_eV": 5.02, "sizes_of_the_largest_moments_within_atomic_spheres_μB": {"Co": 2.63}}, "ground_state": {"method": "r²SCAN+U", "program": "dft", "energy_above_hull_meV_per_atom": 0, "band_gap_eV": 3.89, "magnetic_order": "ferromagnetic", "kind_of_order_is_decided_in_this_method": false}, "notes_on_the_results": {"notes": ["Both edges belong to the minority spin.", "The remaining notes are on the crystal's structure and ground state.", "The magnetic order is undecided, since the lowest states are too close to rank with confidence."]}, "run_times": {"this_property": ["HSE06 single point with band energies (42 atoms, 18 k-points, bands at 6 k-points, spin-polarised): 3.1 min on 16 vCPUs (AMD EPYC)."]}}